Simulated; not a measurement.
{"formula": "Na2CeSb2S6", "space_group": "C2/m", "property": "point defect", "of": {"defect": "Nb on Ce's site"}, "method": {"name": "r²SCAN+rVV10 supercell at one k-point, searched from several starting structures in PBEsol, corrected for its size, and set against HSE06's band edges", "program": "VASP 6.6.1, with our DFT code for the band edges and the permittivity, and pydefect 0.10.1 for the correction"}, "notes": ["Charges from +2 to −1 were calculated, in a supercell of 55 atoms whose images lie 11.4 Å apart. There, at one mean-value k-point, away from Γ, VASP relaxed twelve defect structures with PBEsol, and then, with r²SCAN+rVV10, the best at each charge that the defect held. A relaxation stops, often at its first step in the second functional, once it is predicted to gain under 4 meV more in the first or 8 meV in the second, and that gain is counted. One that runs out of steps may have up to 50 meV left. The size correction (after Kumagai and Oba) uses a static permittivity of 8 to 81 by axis.", "Only the nearest neighbours are listed, so longer bonds may be left out.", "The remaining notes are on the crystal's structure and ground state.", "r²SCAN leaves the 4f electron of trivalent Ce at the Fermi level, which can make an insulator a metal. A partly filled 4f shell has several states in r²SCAN, and a calculation can end in one that is up to 0.1 eV per atom above the lowest.", "Without spin–orbit coupling, a narrow gap in r²SCAN+rVV10 of a compound of Sb, Te, Hg or Tl can be too wide as well as too narrow."], "caution": "Some of these results are doubtful; see the notes after them.", "structure": {"cell": {"a": 6.912, "b": 11.99, "c": 6.978, "beta": 109.97}, "sites": [["Na", "4g", 0, 0.1684, 0], ["Ce", "2c", 0, 0, 0.5], ["Sb", "4h", 0, 0.3308, 0.5], ["S", "4i", 0.2452, 0, 0.2719], ["S", "8j", 0.2408, 0.17, 0.7259]], "relaxed_in": "r²SCAN+rVV10", "starting_structure": "a calculated one from the Alexandria database"}, "values": {"stable_charges": null, "transition_levels": null, "formation_energy_with_fermi_level_at_valence_band_top_eV": null, "formation_energy_with_fermi_level_in_mid_gap_eV": null}, "ground_state": {"method": "r²SCAN+rVV10", "program": "our DFT code", "energy_above_hull_meV_per_atom": 65, "magnetic_order": "none"}, "notes_on_the_results": {"notes": ["The band edges are HSE06's, by our DFT code, 1.5 eV apart. Aligned by the mean electrostatic potential, HSE06's valence-band top lies 0.17 eV below r²SCAN+rVV10's, and its conduction-band bottom 0.67 eV above r²SCAN+rVV10's, whose gap is 0.63 eV with the supercell's settings. These values leave out spin–orbit coupling, which narrows the ground state's gap by 0.10 eV. Unless it is said below, a deep level stays put while those edges move, so its depth changes by that edge's shift.", "The defect's levels aren't settled, since at a charge of 0 and −1 a run didn't finish or didn't settle.", "The study goes on without counting those runs of the defect, so none of the numbers below is settled. That leaves no calculated state at a charge of 0 and −1, though one there may be stable. It may lie far lower, so any formation energy below may be far too high, and any charge beyond those that were calculated is a guess. As the Fermi level rises through the gap, the defect's charge goes from +1 to 0. (+1/0) isn't settled: at a charge of 0, a state that holds its electron may be missing. It isn't known whether the defect can turn negative.", "At a charge of +1, it has 6 S at 2.46 to 2.56 Å, where Ce had 6 S at 2.69 to 2.76 Å.", "Formation energy, not settled: 0.33 eV with the Fermi level in mid-gap (−0.41 eV at the valence-band top and 0.99 eV or less at the conduction-band bottom), under the conditions of growth that favour the defect most, with chemical potentials, counted from the elements at 0 K, of −3.71 eV for Nb and −6.09 eV for Ce, in equilibrium with solid CeS₂ from the Materials Project, solid Ce₃S₅ (structure by analogy) and solid NbS₃ from the Materials Project. Where the energy is below zero, the defect would form until it had moved the Fermi level. These energies put the crystal 65 meV per atom above its competing phases of other formulas, so it is taken as level with them, which narrows the chemical potentials' range or fixes them.", "At a charge of 0 and −1 at least one starting structure didn't settle, or rearranged the whole cell, and is left out. Where Nb has a partly filled d or f shell, its levels are less sure, since r²SCAN misplaces such a shell. Much of the conduction-band bottom lies on Ce, whose 4f levels r²SCAN+rVV10 misplaces, so the defect's levels are less sure than usual. Not every starting structure settled in the search for a distortion that traps an electron at a charge of +1, so a lower state at a charge of 0 may have been missed. At a charge of −1 the extra electrons spread widely from each of the search's usual starting structures that settled in PBEsol, whose conduction band lies too low. A DX centre isn't ruled out.", "These further numbers aren't settled. With a calculated band mass of 20 free-electron masses, a hydrogen-like model would bind the electron at a charge of 0 by roughly 0.28 eV, though it doesn't hold for so tight an orbit.", "The remaining notes are on the crystal's structure and ground state.", "Its Ce comes out tetravalent, with no moment, which is doubtful in a compound without N, O, F or Cl: in our tests Ce was trivalent in all 30 such compounds that had a gap and a measured structure, though most of their formulas ask for that. So the real crystal, if it exists, may have moments on Ce, and then a narrower gap or none, whatever the method's usual error."], "on_the_method": {"known_error": "Twenty donors' levels were 0.15 eV from measured ones on average, but the seven deeper than 0.1 eV were 0.4 off and the worst 1.4; formation energies were 0.5 eV off for Schottky and Frenkel pairs, nearly all in halides, and a like calculation of neutral oxygen vacancies was 0.8 eV off."}}, "run_times": {"this_property": ["Our DFT code, r²SCAN single point, 2 runs (11 atoms): 11 s (36 k-points) and 69 s (160 k-points) on 4 vCPUs (Intel Xeon).", "Our DFT code, r²SCAN single point with band energies (11 atoms, 100 k-points, bands at 150 k-points): 18 s on 16 vCPUs (Intel Xeon).", "Our DFT code, r²SCAN single point with band energies, 2 runs (11 atoms): 17 s (80 k-points, bands at 4 k-points) and 19 s (100 k-points, bands at 20 k-points) on 4 vCPUs (Intel Xeon).", "Our DFT code, HSE06 single point (11 atoms, 4×4×4 k-mesh): 2.4 min on 16 vCPUs (Intel Xeon).", "Our DFT code, r²SCAN DFPT Γ-point phonons, permittivity and Born charges with their ground state (11 atoms, 160 k-points, 640-point k-mesh for the field's response in a reduced basis, 1,920-point k-mesh for the sum of the electric susceptibility): 36 min on 16 vCPUs (Intel Xeon).", "pydefect, finite-size charge corrections, 14 runs: 2 to 4 s each on 4 vCPUs, summing to 42 s.", "Its runs, timed or not, include those on the perfect crystal, and any on an element, but not those behind its hull of competing phases."]}}